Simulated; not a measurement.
{"property": "adsorption energy", "adsorbate": "HF", "adsorbate_name": "hydrogen fluoride", "adsorbate_formula": "HF", "surface": "bare rutile GeO₂(110)", "series": ["Adsorption of the hydrides of C, N, O and F on bare rutile GeO₂(110), changing the element", "Adsorption of the hydrogen halides on bare rutile GeO₂(110), changing the halogen", "Adsorption of HF on the bare (110) faces of rutile oxides, changing the metal"], "definition": "The energy of the slab with one adsorbate, less those of the relaxed clean slab and the free adsorbate, so that a negative one means binding. It has no zero-point, thermal or spin–orbit term.", "method": "Plane-wave PAW DFT, with a dipole correction and Gaussian smearing of 0.01 eV, extrapolated to none. r²SCAN+rVV10 relaxed the slabs at a cutoff of 570 eV with the Γ point. rev-vdW-DF2, RPBE-D3, HSE06-D3 and ωB97M-V are self-consistent single points on those structures, at 510 eV (570 for ωB97M-V). D3 is the dftd3 library's, with zero damping for RPBE and Becke–Johnson damping for HSE06. The free adsorbate is in a box, at Γ. The DFT code's cutoffs are the middle of a smooth edge, and its single points have its search for lower electronic states. The slab's runs have no spin, and that with the adsorbate was tested for a magnetic state.", "slab": "The slab was cut from the bulk crystal, with 4 trilayers, of which the lowest 2 are held. Its back is bare and relaxed. Its cell has 96 O and 48 Ge, and one adsorbate on one side, which is 0.93 per nm².", "search": "The learned potential PET-MAD with D3 proposed poses from 80 starts and 24 further moves, and a second search proposed other sites for a product. DFT took a few steps in 9 trials, and went on to relax 6. The search was for the whole molecule, and didn't look for its reactions, whose products may lie much lower. Starts were put in contact, so a barrier may lie between the gas and a structure here.", "known_errors": "Against 25 measured energies of small molecules on bare MgO, TiO₂ and ZnO, r²SCAN+rVV10 passed our check. It missed them by 0.12 eV on average (20% of their mean), always binding too strongly, and changes between like cases by 0.08 eV (23%). The other methods' errors in the energies were 9% in rev-vdW-DF2, 17% in RPBE-D3, 24% in HSE06-D3 and 19% in ωB97M-V. None of those adsorbates split or took the slab's atoms, so this case counts as unchecked. In 76 adsorptions of molecules on silicon and, less often, its oxide and nitride, mostly weak ones, the mean differences from our values corrected to CCSD(T) were 8% (0.05 eV) for r²SCAN+rVV10, 10% for rev-vdW-DF2, 12% for ωB97M-V, 15% for RPBE-D3 and 17% for HSE06-D3. In 70 random cases, two searches that were at least as thorough as this one differed by over 0.05 eV in five (by up to 1.2 eV, or about 50%), and in a sixth only one of them found a minimum with the molecule whole. So a lower structure is missed in a few per cent or more. In 25 cases, 1.3 to 2 times the area moved the energy by 0.02 eV on average (1%), and 0.19 at most. In 27 cases on nine crystalline faces, a slab half as thick again moved it by 0.01 eV on average (1%) and 0.08 at most, but on rutile TiO₂(110) the thickness moved it by up to 0.3 eV (12%).", "notes": ["Binding on this face changes with the number of layers. On the bare slab, split water is bound about 0.1 eV (7%) more weakly than with five or six."], "outcome": "No start stayed whole when DFT relaxed it, even one that began with no bond to the surface, so there is no value for the whole adsorbate. The rest is for the lowest product of those starts or of the same at other sites, which needn't be the lowest that there is.", "energy_of_that_product_eV": {"r²SCAN+rVV10": -1.95, "rev-vdW-DF2": -1.61, "RPBE-D3": -1.44, "HSE06-D3": -1.81, "ωB97M-V": -1.92}, "agreement": "The 5 functionals agree on the sign. They span 0.51 eV, or 26% of r²SCAN+rVV10's value.", "in_r²SCAN+rVV10": {"geometry": {"about": "A bond here is a distance within 0.4 Å of the sum of two covalent radii, or 0.3 Å with H.", "binding": "It is split into F (bonded to the surface's Ge) and H (bonded to the surface's O). Within the adsorbate 1 F–H bond opened.", "bonds_to_the_surface": {"adsorbate F to surface Ge (which had bonds to 5 O)": {"ang": [1.77], "bond_index_ICOBI": [0.57]}, "adsorbate H to surface O (which had bonds to 2 Ge)": {"ang": [0.98], "bond_index_ICOBI": [0.75]}}, "hydrogen_bonds_ang": [{"surface O–H···F": 2.01}], "height_of_its_lowest_F_over_the_outermost_O_ang": 0.54, "largest_move_in_the_slab_but_for_H_ang": {"Ge": 0.25}, "shortest_distance_to_its_periodic_images_ang": 9.58}, "rVV10's_term_within_the_whole_eV": -0.13, "bader_charges_e": {"net_on_the_adsorbate's_atoms": -0.09, "at_its_closest_bonds_before_and_after": {"adsorbate F": [-0.72, -0.74], "surface Ge (which had bonds to 5 O)": [2.53, 2.62], "adsorbate H": [0.72, 0.65], "surface O (which had bonds to 2 Ge)": [-1.23, -1.25]}}, "dipole_of_the_free_adsorbate_debye": 1.79, "shift_of_the_vacuum_level_on_adsorption_eV": -0.09, "structure": {"about": "In Å, from the slab's nearest atom, with z along the outward normal.", "cell_ang": [[10.619, 0.0, 0.0], [3.333, 10.083, 0.0], [0.0, 0.0, 29.0]], "adsorbate": ["F 1.64 -2.27 0.53", "H 0.46 -0.63 0.58"], "nearest_atoms_of_the_slab": ["O 0.00 0.00 0.00", "Ge 1.78 -2.46 -1.22", "Ge 1.20 0.92 -1.20", "Ge -1.25 -0.85 -1.20", "O 2.29 -0.62 -1.32", "O -0.13 -2.37 -1.32", "O 3.66 -2.53 -1.20", "O 1.26 -4.27 -1.20", "O 2.29 1.72 -0.04", "O -2.35 -1.64 -0.04", "O -0.06 0.08 -2.42", "O 3.59 -4.97 -0.01", "Ge 4.12 -0.78 -1.49", "Ge -0.55 -4.15 -1.49", "O -2.31 0.78 -1.16", "O -0.01 2.44 -1.16", "O 1.80 -2.49 -3.19"]}}, "orbital_levels_from_the_vacuum_eV": {"about": "A thin slab's edges differ from a thick crystal's, and may be those of either face. An empty level within 1.2 eV of the vacuum is left out.", "r²SCAN+rVV10": {"clean_slab_over_the_whole_zone": {"highest_filled": -8.26, "lowest_empty": -5.97}, "free_adsorbate": {"highest_filled": -10.07}, "with_the_adsorbate_on_the_mesh": {"highest_filled": -8.19, "lowest_empty": -5.84, "shares_of_those_on_the_adsorbate": [0.0, 0.0]}}, "HSE06": {"clean_slab_over_the_whole_zone": {"highest_filled": -9.12, "lowest_empty": -5.63}, "free_adsorbate": {"highest_filled": -11.42}, "with_the_adsorbate_on_the_mesh": {"highest_filled": -9.07, "lowest_empty": -5.5, "shares_of_those_on_the_adsorbate": [0.0, 0.0]}}}, "runs_below": "They are those on the slab with its adsorbate, and any that ran out of memory. The references' had like inputs, and are left out with their warnings. The first steps were stopped after six on purpose, which the DFT code can call a failure.", "run_times": ["search for poses with the learned potential PET-MAD-S 1.6.0 and D3 (146 atoms): 907 s on 16 vCPUs (Intel Xeon).", "r²SCAN+rVV10 first steps from several poses in the DFT code, 3 runs (146 atoms): 144 to 206 s each on 8 vCPUs (AMD EPYC).", "r²SCAN+rVV10 relaxation, 6 runs (146 atoms): 55 to 179 s each on 8 vCPUs (AMD EPYC, Intel Xeon).", "relaxations with a learned potential, and not DFT (146 atoms): 15 s on one shared H100.", "r²SCAN+rVV10 single point (146 atoms): 160 s on 8 vCPUs (AMD EPYC).", "rev-vdW-DF2 and RPBE single points (146 atoms): 64 s on 8 vCPUs (AMD EPYC).", "HSE06 single point (146 atoms): 12 s on one H200.", "ωB97M-V single point (146 atoms): 25 s on one H200."]}